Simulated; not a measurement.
{"formula": "C26H38CuN4O8", "space_group": "P1", "property": "one free layer's structure and bands, and the energy to peel it off the crystal", "method": {"name": "r²SCAN+rVV10", "program": "dft", "known_error": "Layers with moments or a Hubbard U are all but untested against measurement, and in our tests of r²SCAN+rVV10 on others its exfoliation energies lay within the wide scatter of measurements for three crystals and 35% under the one measurement for a fourth, the gaps of 11 monolayers were on average a fifth narrower than tunnelling spectra give on a substrate (which itself narrows them), and the ionisation energies of three dichalcogenides were within 0.15 eV of the usual values on a substrate, so that with the narrow gaps their affinities came out 0.4 to 0.6 eV too large, while wide-gap BN's ionisation energy was 1.5 eV too small."}, "notes": ["A layer's two faces differ, and the crystal's layers all point one way, so the free layer's energy includes that of the field across it, which the crystal lacks.", "Here k is in the reciprocal vectors of the layer's cell.", "The layer is polar, so its ionisation energies and affinities are for its lower face and then its upper one, by the heights in its structure.", "The layer's values leave out spin–orbit coupling.", "The free layer keeps the order of spins that it has within the crystal, and no other was tried.", "The shortest contact between the crystal's layers is H–H.", "The layer was relaxed with about 14 Å of vacuum between its images, keeping its symmetry, and wasn't tested for distortions or unstable vibrations. Its cell is converged to about 0.3% by its stress, with any steps made between relaxations in fixed cells.", "The space group and the ground state are the bulk crystal's, as are the sizes of the errors in the later notes, though their warnings about the method hold for the layer too.", "The remaining notes are on the crystal's structure and ground state.", "r²SCAN binds monovalent Cu in oxides too weakly against divalent Cu and the metal, by about 0.1 eV for each Cu atom in our test against measurement. So it makes Cu₂O unstable against CuO and Cu, though the real one is stable.", "Without a U, the gap in r²SCAN+rVV10 of a compound with moments on an open d shell can be several times too narrow.", "r²SCAN+rVV10 can choose the wrong magnetic order, or give one to a crystal that really has none."], "caution": "Some of these results are doubtful; see the notes after them.", "values": {"exfoliation_energy_meV_per_Å2": 19.0, "exfoliation_energy_meV_per_atom": 26, "layer_band_gap_eV": 1.8, "layer_gap_is_direct": false, "layer_least_direct_gap_within_one_spin_eV": 2.47, "layer_valence_top_at": "k = (0.5, 0)", "layer_conduction_bottom_at": "k = (0, 0.5)", "layer_ionisation_energy_eV": [5.81, 3.54], "layer_electron_affinity_eV": [4.01, 1.75], "layer_step_in_vacuum_level_eV": 2.26, "layer_magnetic_order": "ferromagnetic", "layer_net_moment_μB_per_formula_unit": 1.0, "layer_thickness_between_outermost_nuclei_Å": 8.52, "layer_strain_when_freed_percent": {"least": -4.6, "greatest": 2.9}, "layer_spacing_in_the_crystal_Å": 6.39, "shortest_contact_between_layers_Å": 2.11}, "structure": {"free_layer": {"layer_group_in_its_standard_setting": "p1", "cell": {"a": 10.042, "b": 10.452, "gamma": 86.59}, "columns": ["element", "x", "y", "height_Å", "moment_within_its_sphere_μB"], "atoms": [["N", 0.5587, 0.3082, -1.145, 0.0], ["N", 0.6253, 0.5006, -0.973, 0.0], ["N", 0.0063, 0.0207, 1.846, 0.0], ["N", 0.1783, 0.8886, 2.138, 0.0], ["H", 0.8271, 0.6465, -4.261, 0.0], ["H", 0.6526, 0.6441, -4.095, 0.0], ["H", 0.2903, 0.0958, -4.042, 0.0], ["H", 0.4503, 0.0223, -3.725, 0.0], ["H", 0.7573, 0.5056, -3.725, 0.0], ["H", 0.4536, 0.2613, -3.641, 0.0], ["H", 0.2123, 0.2979, -2.924, 0.0], ["H", 0.5851, 0.4208, -2.898, 0.0], ["H", 0.3286, 0.0264, -2.463, 0.0], ["H", 0.7672, 0.7604, -2.233, 0.0], ["H", 0.9765, 0.623, -2.141, 0.0], ["H", 0.3202, 0.3886, -1.972, 0.0], ["H", 0.9849, 0.1929, -1.933, 0.0], ["H", 0.8887, 0.4927, -1.566, 0.0], ["H", 0.9302, 0.0427, -1.504, 0.0], ["H", 0.2587, 0.2458, -1.301, 0.0], ["H", 0.091, 0.0886, -0.986, 0.0], ["H", 0.4848, 0.1307, -0.933, 0.0], ["H", 0.2557, 0.7506, -0.832, 0.0], ["H", 0.2108, 0.5929, -0.61, 0.0], ["H", 0.8997, 0.6313, -0.549, 0.0], ["H", 0.6577, 0.6823, -0.359, 0.0], ["H", 0.8286, 0.2287, -0.152, 0.0], ["H", 0.0311, 0.3559, -0.062, 0.0], ["H", 0.101, 0.7188, -0.056, 0.0], ["H", 0.0976, 0.9224, 0.176, 0.0], ["H", 0.5565, 0.2589, 0.926, 0.0], ["H", 0.1101, 0.2409, 1.006, 0.0], ["H", 0.3739, 0.6337, 1.089, 0.0], ["H", 0.6367, 0.5105, 1.163, 0.0], ["H", 0.9662, 0.333, 1.557, 0.0], ["H", 0.1856, 0.5032, 1.773, 0.0], ["H", 0.8377, 0.1395, 2.021, 0.0], ["H", 0.0954, 0.642, 2.349, 0.0], ["H", 0.3511, 0.7946, 2.788, 0.0], ["H", 0.2455, 0.5879, 3.158, 0.0], ["H", 0.9749, 0.0763, 3.892, 0.0], ["H", 0.1978, 0.9096, 4.261, 0.0], ["Cu", 0.5886, 0.919, -0.742, 0.65], ["C", 0.7475, 0.6101, -3.654, 0.0], ["C", 0.3682, 0.081, -3.289, 0.0], ["C", 0.4119, 0.2102, -2.796, 0.0], ["C", 0.6517, 0.1231, -2.38, 0.0], ["C", 0.762, 0.6561, -2.215, 0.0], ["C", 0.2945, 0.2911, -2.209, 0.0], ["C", 0.5086, 0.6908, -1.933, 0.0], ["C", 0.59, 0.4112, -1.834, 0.0], ["C", 0.5231, 0.1877, -1.749, 0.0], ["C", 0.8891, 0.5974, -1.574, 0.0], ["C", 0.6411, 0.6347, -1.311, 0.0], ["C", 0.9867, 0.1215, -1.139, 0.0], ["C", 0.2063, 0.6875, -0.145, 0.0], ["C", 0.9255, 0.1826, 0.123, 0.0], ["C", 0.5732, 0.332, 0.199, 0.0], ["C", 0.6145, 0.4532, 0.307, 0.0], ["C", 0.7964, 0.9867, 0.666, 0.0], ["C", 0.013, 0.2839, 0.696, 0.0], ["C", 0.3911, 0.8871, 0.923, 0.0], ["C", 0.8897, 0.0862, 1.219, 0.0], ["C", 0.2737, 0.679, 1.222, 0.0], ["C", 0.0945, 0.9409, 1.228, 0.0], ["C", 0.3, 0.8105, 1.833, 0.0], ["C", 0.1959, 0.5987, 2.188, 0.0], ["C", 0.0344, 0.0194, 3.194, 0.0], ["C", 0.1427, 0.9373, 3.376, 0.0], ["O", 0.7229, 0.1916, -3.027, 0.01], ["O", 0.4298, 0.6181, -2.413, 0.01], ["O", 0.6719, 0.002, -2.203, 0.07], ["O", 0.4937, 0.8131, -1.926, 0.06], ["O", 0.3483, 0.9888, 0.41, 0.0], ["O", 0.8399, 0.8766, 0.416, 0.0], ["O", 0.6784, 0.0347, 0.472, 0.05], ["O", 0.5063, 0.8317, 0.777, 0.05]], "relaxed_in": "r²SCAN+rVV10"}, "bulk_crystal": {"cell": {"a": 6.471, "b": 10.142, "c": 10.527, "alpha": 90.88, "beta": 81.61, "gamma": 87.14}, "sites": [["N", "1a", 0.0035, 0.0043, 0.0068], ["N", "1a", 0.0312, 0.1847, 0.8994], ["N", "1a", 0.5195, 0.575, 0.3411], ["N", "1a", 0.5576, 0.6292, 0.5354], ["H", "1a", 0.0734, 0.1725, 0.5178], ["H", "1a", 0.0604, 0.8319, 0.0956], ["H", "1a", 0.0988, 0.0813, 0.6558], ["H", "1a", 0.1319, 0.356, 0.8159], ["H", "1a", 0.0896, 0.9941, 0.2832], ["H", "1a", 0.0701, 0.8677, 0.7324], ["H", "1a", 0.0802, 0.6944, 0.724], ["H", "1a", 0.0913, 0.4872, 0.1029], ["H", "1a", 0.0578, 0.3247, 0.1569], ["H", "1a", 0.1514, 0.7875, 0.5827], ["H", "1a", 0.2573, 0.2178, 0.6173], ["H", "1a", 0.1424, 0.466, 0.3346], ["H", "1a", 0.2588, 0.5767, 0.4917], ["H", "1a", 0.331, 0.9515, 0.9992], ["H", "1a", 0.2935, 0.3653, 0.0602], ["H", "1a", 0.3652, 0.1856, 0.8638], ["H", "1a", 0.2797, 0.2254, 0.3102], ["H", "1a", 0.3833, 0.7901, 0.8162], ["H", "1a", 0.4224, 0.9895, 0.6849], ["H", "1a", 0.433, 0.3236, 0.3954], ["H", "1a", 0.5046, 0.8922, 0.5449], ["H", "1a", 0.4878, 0.9057, 0.1813], ["H", "1a", 0.5189, 0.2807, 0.2314], ["H", "1a", 0.5457, 0.5058, 0.1551], ["H", "1a", 0.5065, 0.0069, 0.3164], ["H", "1a", 0.5648, 0.0705, 0.1621], ["H", "1a", 0.5955, 0.2865, 0.7462], ["H", "1a", 0.6632, 0.6548, 0.7078], ["H", "1a", 0.661, 0.8947, 0.6707], ["H", "1a", 0.6841, 0.2012, 0.6002], ["H", "1a", 0.7105, 0.1225, 0.745], ["H", "1a", 0.7285, 0.1169, 0.9713], ["H", "1a", 0.808, 0.8411, 0.2691], ["H", "1a", 0.8342, 0.5985, 0.2503], ["H", "1a", 0.8853, 0.6661, 0.5003], ["H", "1a", 0.9348, 0.369, 0.6487], ["H", "1a", 0.8557, 0.0456, 0.3842], ["H", "1a", 0.9274, 0.1276, 0.2391], ["Cu", "1a", 0.5684, 0.61, 0.9574], ["C", "1a", 0.1018, 0.1808, 0.6173], ["C", "1a", 0.1592, 0.7814, 0.6858], ["C", "1a", 0.2142, 0.0219, 0.9739], ["C", "1a", 0.231, 0.135, 0.9066], ["C", "1a", 0.1714, 0.4006, 0.1377], ["C", "1a", 0.2679, 0.4306, 0.2583], ["C", "1a", 0.3024, 0.667, 0.1903], ["C", "1a", 0.3851, 0.781, 0.7123], ["C", "1a", 0.4001, 0.5308, 0.7363], ["C", "1a", 0.382, 0.3082, 0.3021], ["C", "1a", 0.4201, 0.5931, 0.4604], ["C", "1a", 0.4196, 0.5416, 0.23], ["C", "1a", 0.5007, 0.8958, 0.6493], ["C", "1a", 0.5117, 0.6499, 0.6743], ["C", "1a", 0.5789, 0.9816, 0.2182], ["C", "1a", 0.7182, 0.2178, 0.6977], ["C", "1a", 0.7269, 0.6012, 0.3387], ["C", "1a", 0.7506, 0.6353, 0.4609], ["C", "1a", 0.7866, 0.8106, 0.0081], ["C", "1a", 0.8177, 0.396, 0.9058], ["C", "1a", 0.8061, 0.9334, 0.2171], ["C", "1a", 0.8954, 0.1034, 0.9604], ["C", "1a", 0.9338, 0.2725, 0.6939], ["C", "1a", 0.9223, 0.8931, 0.0821], ["C", "1a", 0.9279, 0.0311, 0.2842], ["C", "1a", 0.9868, 0.304, 0.8293], ["O", "1a", 0.1776, 0.7267, 0.2742], ["O", "1a", 0.3321, 0.4485, 0.6678], ["O", "1a", 0.3373, 0.6984, 0.0721], ["O", "1a", 0.3789, 0.5286, 0.8585], ["O", "1a", 0.7062, 0.8561, 0.9172], ["O", "1a", 0.7098, 0.3599, 0.0049], ["O", "1a", 0.7623, 0.6953, 0.0533], ["O", "1a", 0.801, 0.5087, 0.8547]], "relaxed_in": "r²SCAN+rVV10", "starting_structure": "a measured one from the Crystallography Open Database"}}, "ground_state": {"method": "r²SCAN+rVV10", "program": "dft", "energy_above_hull_meV_per_atom": 153, "magnetic_order": "ferromagnetic", "kind_of_order_is_decided_in_this_method": false}, "notes_on_the_results": {"notes": ["The layer changes its shape when it's freed, with atoms moving by up to 1.0 Å.", "The edges of the layer's gap belong to opposite spins.", "Where the edges lie is less sure than the gap, since other valleys may come close.", "The layer's gap in HSE06 isn't given, since that is set up only for a layer with a gap of its own whose two faces' vacuum levels differ by under 0.5 eV.", "The remaining notes are on the crystal's structure and ground state.", "The crystal's relaxation moved far from the starting structure.", "The magnetic order is undecided, since the lowest states are too close to rank with confidence."]}, "run_times": {"this_property": ["r²SCAN+rVV10 single point, 5 runs (77 atoms, spin-polarised): from 45 s to 79 s (both of those: 45 k-points) on 16 vCPUs (AMD EPYC), summing to 6.0 min.", "r²SCAN+rVV10 relaxation in a fixed cell, 7 runs (77 atoms, 9 k-points, spin-polarised, cell with vacuum): from 2.7 min (10 steps) to 6.4 min (22 steps) on 16 vCPUs (AMD EPYC), summing to 32 min.", "r²SCAN+rVV10 single point with band energies, 2 runs (77 atoms, 9 k-points, spin-polarised, cell with vacuum): 3.4 min (bands at 28 k-points) and 4.0 min (bands at 30 k-points) on 16 vCPUs (AMD EPYC).", "Together these used 12 vCPU-hours."]}}